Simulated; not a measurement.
{"formula": "Ba2CuSi", "space_group": "R3m", "property": "electric field gradients and quadrupole couplings", "method": {"name": "r²SCAN+rVV10", "program": "dft", "known_error": "In our tests on 74 crystals, 83 quadrupole couplings of various elements lay typically 10% from the measured ones, and within 25% four times in five, though small ones can be far off."}, "notes": ["The gradients are for atoms at rest. Vzz is the tensor's principal value of largest size. A coupling is the size of eQVzz/h, for the isotope's tabulated quadrupole moment Q (Stone, IAEA, INDC(NDS)-0833, 2021). A site's number counts its element's sites in the structure's order."], "caution": "Some of these results are doubtful; see the notes after them.", "values": {"sites": {"Ba1": {"Vzz_1e21_V_per_m2": -8.11, "asymmetry": 0.0, "isotope": "137Ba", "quadrupole_coupling_size_MHz": 46.3, "highest_NQR_line_MHz": 23.1}, "Ba2": {"Vzz_1e21_V_per_m2": -7.82, "asymmetry": 0.0, "isotope": "137Ba", "quadrupole_coupling_size_MHz": 44.6, "highest_NQR_line_MHz": 22.3}, "Cu": {"Vzz_1e21_V_per_m2": 9.93, "asymmetry": 0.0, "Vzz_axis": "along c", "isotope": "63Cu", "quadrupole_coupling_size_MHz": 52.8, "highest_NQR_line_MHz": 26.4}, "Si": {"Vzz_1e21_V_per_m2": -1.07, "asymmetry": 0.0}}}, "structure": {"cell": {"a": 4.355, "c": 26.363}, "sites": [["Ba", "3a", 0, 0, 0], ["Ba", "3a", 0, 0, 0.1627], ["Cu", "3a", 0, 0, 0.4147], ["Si", "3a", 0, 0, 0.7482]], "relaxed_in": "r²SCAN+rVV10", "starting_structure": "a calculated one from the Open Quantum Materials Database"}, "ground_state": {"method": "r²SCAN+rVV10", "program": "dft", "energy_above_hull_meV_per_atom": 44, "magnetic_order": "none"}, "notes_on_the_results": {"notes": ["By Löwdin's projections, Cu's d orbitals hold 9.71 electrons, and dxy + dx²−y² − (dxz + dyz)/2 − dz² is −0.03, with z along the axis of Vzz. These counts move charge from anions to cations, so they compare only between sites with like neighbours, and to about 0.03 electron. A positive imbalance makes Vzz more positive, but uneven p orbitals, which aren't counted, often outweigh it.", "At Ba1, Ba2 and Si, a coarser mesh of k-points may change the gradient by up to a quarter, or by 0.04 × 10²¹ V/m² where it is small."]}, "run_times": {"this_property": ["r²SCAN+rVV10 single point with electric field gradients, 2 runs (4 atoms): 16 s (3,200 k-points) and 32 s (8,788 k-points) on 16 vCPUs (AMD EPYC).", "r²SCAN+rVV10 single point (4 atoms, 1,350 k-points): 30 s on 4 vCPUs (AMD EPYC).", "Together these used 15 vCPU-minutes."]}}